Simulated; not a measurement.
{"formula": "Rb2NaMoF6", "space_group": "Fm-3m", "property": "infrared spectrum", "method": {"name": "r²SCAN+U (U = 2.7 eV on Mo), from the harmonic vibrations at Γ and the Born charges, with those charges from Berry phases, and with the electronic permittivity in HSE06", "program": "dft", "known_error": "In our tests of r²SCAN on 200 measured infrared and Raman lines of 41 crystals, half of the frequencies were within 1.6% and nine in ten within 7%, soft ones worst, but no intensity was compared with a measurement; none of those tests was on a magnet."}, "notes": ["In our tests HSE06's electronic permittivity was 5% below the measured one in MnO, and 7 to 25% below PBEsol+U's in four oxides.", "By symmetry, the optical modes are A1g + Eg + 2T2g, seen in Raman spectra alone; 4T1u, seen in infrared spectra alone; and T1g + T2u, seen in neither.", "Only a few kinds of bond are examined in naming a mode's motion, so it may also stretch others.", "The lines are at their harmonic, transverse frequencies. Stability away from Γ wasn't calculated. Intensities are areas, averaged over directions and for a mole of the formula as it's written. A relative one has the largest as 100, and is null where symmetry forbids the line. Only the main shares of the kinetic energy are given.", "The remaining notes are on the crystal's structure and ground state.", "The gap in r²SCAN+U may be too narrow, but a U on Mo or W can also open a gap in a crystal that is really a metal.", "r²SCAN+U can choose the wrong magnetic order, or give one to a crystal that really has none."], "caution": "The crystal's structure or ground state is in some doubt; see the notes after the results.", "structure": {"cell": {"a": 8.618}, "sites": [["Rb", "8c", 0.25, 0.25, 0.25], ["Na", "4a", 0, 0, 0], ["Mo", "4b", 0.5, 0.5, 0.5], ["F", "24e", 0.2607, 0, 0]], "relaxed_in": "r²SCAN+U (U = 2.7 eV on Mo)", "starting_structure": "a measured one from the Crystallography Open Database"}, "values": {"infrared_active_lines": 4, "strongest_line_cm-1": 473, "its_intensity_km_per_mol": 1171, "total_intensity_km_per_mol": 1790, "highest_polar_longitudinal_frequency_cm-1": 537, "lines": [{"frequency_cm-1": 53, "symmetry": "T1g", "relative_intensity": null, "raman_active": false, "kinetic_energy": "F 100%", "motion": "turns MoF₆ groups"}, {"frequency_cm-1": 81, "symmetry": "T2g", "relative_intensity": null, "raman_active": true, "kinetic_energy": "Rb 100%"}, {"frequency_cm-1": 91, "symmetry": "T1u", "relative_intensity": 18, "raman_active": false, "kinetic_energy": "Rb 58%, F 23%, Mo 17%"}, {"frequency_cm-1": 170, "symmetry": "T2u", "relative_intensity": null, "raman_active": false, "kinetic_energy": "F 100%", "motion": "bends MoF₆ groups"}, {"frequency_cm-1": 189, "symmetry": "T2g", "relative_intensity": null, "raman_active": true, "kinetic_energy": "F 100%", "motion": "bends MoF₆ groups"}, {"frequency_cm-1": 211, "symmetry": "T1u", "relative_intensity": 34, "raman_active": false, "kinetic_energy": "F 60%, Na 31%", "motion": "bends MoF₆ groups"}, {"frequency_cm-1": 249, "symmetry": "T1u", "relative_intensity": 0, "raman_active": false, "kinetic_energy": "Na 61%, Mo 24%, F 16%"}, {"frequency_cm-1": 448, "symmetry": "Eg", "relative_intensity": null, "raman_active": true, "kinetic_energy": "F 100%", "motion": "stretches Mo–F antisymmetrically"}, {"frequency_cm-1": 473, "symmetry": "T1u", "relative_intensity": 100, "raman_active": false, "kinetic_energy": "F 73%, Mo 27%", "motion": "stretches Mo–F antisymmetrically"}, {"frequency_cm-1": 536, "symmetry": "A1g", "relative_intensity": null, "raman_active": true, "kinetic_energy": "F 100%", "motion": "stretches Mo–F symmetrically"}]}, "ground_state": {"method": "r²SCAN+U", "program": "dft", "energy_above_hull_meV_per_atom": 0, "magnetic_order": "ferromagnetic", "kind_of_order_is_decided_in_this_method": false}, "notes_on_the_results": {"notes": ["The Born charges, as means over directions and each element's atoms, are 1.23 for Rb, 1.19 for Na, 2.90 for Mo and −1.09 for F. A line's dipole needn't follow from the mean Born charges, since their principal values run from −1.66 to −0.81 for F. A flat surface's strongest phonon polariton, at which the permittivity is −1, lies at 517 cm⁻¹.", "The remaining notes are on the crystal's structure and ground state.", "The magnetic order is undecided, since the lowest states are too close to rank with confidence.", "The gap depends on the order: in r²SCAN+U and on the same k-points, another state, with opposed spins and no net moment, has a gap that is 0.12 eV wider."]}, "run_times": {"this_property": ["r²SCAN+U finite-difference Γ-point phonons with their ground state (10 atoms, 4×4×4 k-mesh, spin-polarised): 29 s on 16 vCPUs (AMD EPYC).", "r²SCAN+U single point with Berry-phase polarisation, 7 runs (10 atoms, 4×4×4 k-mesh, spin-polarised): 8 to 16 s each on 4 vCPUs (AMD EPYC), summing to 79 s.", "HSE06 single point (10 atoms, 16 k-points, spin-polarised): 11 s on 16 vCPUs (AMD EPYC).", "HSE06 DFPT permittivity and Born charges with their ground state (10 atoms, 16 k-points, further k-points of its own for the field's response, spin-polarised): 70 s on 16 vCPUs (AMD EPYC).", "Together these used 35 vCPU-minutes."]}}